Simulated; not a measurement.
{"material": "P6₃/mmc Zr(10-11) on Fm-3m YSb(100)", "family": "joints between two conductors", "design": {"substrate": "YSb", "film": "Zr", "fit": 1}, "method": "One abrupt interface between two stoichiometric slabs in vacuum, at 0 K, with the film strained to the substrate. Indices are on the axes of each space group's standard setting. Each crystal was relaxed beforehand in r²SCAN+rVV10 in VASP. The learned potential PET-MAD ranked its faces and endings, and with D3 chose the arrangement, and but for magnetic metals and some other magnets set the film's thinning and inner displacements and each slab's far face, which DFT holds as they are. r²SCAN+rVV10 in our DFT code (PAW, 480 eV, dipole correction) relaxed up to 6 Å on each side of the interface, and the same atoms of each slab alone, for up to three pairs of endings. The values are those of the pair with the highest work of separation less the cost of its two cuts, which is the potential's less what the bare slabs gain in DFT.", "check_against_measurements": {"summary": "The works were compared with published values for 30 pairs. The 6 pairs of solid elements, whose values rest on estimated surface energies, were 0.27 J/m² off (root mean square), but the 24 of a metal on a carbide, nitride or boride, mostly measured as liquid drops and then raised by 28% (the median by which the solid metals' calculated surface energies exceed their liquids' measured surface tensions), were 1.3 J/m² too high on average, and their differences hardly beat predicting none (1.15 against 1.26 J/m²). The work functions of 41 faces, nearly all of elements, were 0.31 eV off, and 0.11 eV too low on average. Works between other compounds, and the distance, are unchecked. About a fifth of the library was added after this comparison: most of its magnets, ordered alloys and semimetals, every crystal of over 24 atoms, and those with Pr, Nd or a noble gas.", "properties": {"work of separation": {"bar": "missed, with an error in a change of 1.18 J/m², against a bar of 0.45 and 1.44 for predicting no change", "least_change_taken_as_resolved": "1.45 J/m²"}, "contact potential": {"bar": "missed, with an error in a change of 0.41 eV, against a bar of 0.30 and 0.82 for predicting no change", "least_change_taken_as_resolved": "0.45 eV"}}}, "warnings": ["Nothing tests how far the two crystals would react in time, or whether this interface could be grown. Other faces, endings or oxygen contents can give very different values."], "caution": "Some of these results are doubtful; see the notes after them.", "substrate": {"formula": "YSb", "space_group": "Fm-3m", "lattice_lengths_A": [6.192, 6.192, 6.192], "face": "(100)", "cells_in_the_ending": 1, "outer_planes_before_relaxing": "YSb, YSb at 3.1 Å", "on_the_relaxed_bare_face": "each element's outermost atom lies at a depth of 0.0 Å for Sb and 0.2 Å for Y", "bare_work_function_eV": 4.08}, "film": {"formula": "Zr", "space_group": "P6_3/mmc", "lattice_lengths_A": [3.236, 3.236, 5.14], "face": "(10-11)", "cells_in_the_ending": 1, "outer_planes_before_relaxing": "Zr, Zr at 0.4 Å, Zr at 2.5 Å, Zr at 2.9 Å", "note": "The lattice lengths are the unstrained crystal's, and the bare levels the strained film's.", "bare_work_function_eV": 3.83}, "fit": "3 cells of Zr(10-11) on 3 of YSb(100), with [2-1-1-3] along [001], in 57.5 Å² and 54 atoms; the film is strained by +3.4% and −2.2% in the plane and −0.6% along its normal", "values": {"work_of_separation_J_per_m2": 2.27, "shortest_distance_across_A": 3.0, "contact_potential_eV": -0.25}, "standard_errors": {}, "definitions": {"work_of_separation_J_per_m2": "The energy to part the interface into two relaxed slabs, with the film still strained.", "shortest_distance_across_A": "The shortest distance between an atom of the substrate and one of the film.", "contact_potential_eV": "The film's work function less the substrate's, on the bare faces that join."}, "search": ["the learned potential PET-MAD, with D3's dispersion, relaxed 32 placings, and has a work of separation of 2.37 J/m² for this one", "YSb ends, before relaxing and in one cell of its face, in YSb, YSb at 3.1 Å", "Zr ends, before relaxing and in one cell of its face, in Zr, Zr at 0.4 Å, Zr at 2.5 Å, Zr at 2.9 Å"], "other_endings": [], "bonding": "shortest distance across 3.00 Å (Zr–Sb, the film's atom first); contacts within 1.17 times their covalent radii and 0.7 Å of both atoms' shortest: Zr–Sb 19.1 per nm² at 3.00–3.60 Å, Zr–Y 15.6 per nm² at 3.21–3.67 Å", "structure": {"cell_A": [[4.379, 4.379, 0.0], [-8.757, 4.379, 0.0], [0.0, 0.0, 35.84]], "symbols": "Y Sb Y Sb Y Sb Y Sb Y Sb Y Sb Y Sb Y Sb Y Sb Y Sb Y Sb Y Sb Zr Zr Zr Zr Zr Zr Zr Zr Zr Zr Zr Zr Zr Zr Zr Zr Zr Zr Zr Zr Zr Zr Zr Zr Zr Zr Zr Zr Zr Zr", "substrate_atoms": 24, "positions_from_the_learned_potential_A": [[-2.19, 6.58, 7.24], [-4.38, 4.39, 6.99], [-4.38, 4.38, 10.15], [-2.19, 6.57, 10.23], [-2.2, 6.56, 13.3], [-4.39, 4.38, 13.23], [-4.4, 4.27, 16.22], [-2.31, 6.52, 16.51], [2.19, 2.2, 7.24], [-0.0, 0.01, 6.99], [0.0, 0.01, 10.15], [2.19, 2.2, 10.23], [-6.56, 6.57, 13.29], [0.0, 0.02, 13.22], [4.34, 4.35, 16.19], [-6.56, 6.53, 16.71], [-2.19, 2.2, 7.24], [-0.0, 4.39, 6.99], [0.0, 4.38, 10.15], [-2.19, 2.2, 10.23], [-2.18, 2.22, 13.3], [0.02, 4.39, 13.2], [0.14, 4.48, 16.14], [-2.07, 2.3, 16.76], [-3.76, 4.81, 28.85], [-1.01, 6.6, 28.45], [-3.41, 6.9, 26.61], [-5.11, 4.3, 26.09], [-1.57, 6.24, 24.1], [-4.68, 6.39, 23.68], [-5.46, 4.01, 21.72], [-2.73, 5.68, 21.31], [-4.59, 6.25, 19.0], [-6.63, 4.04, 18.89], [-5.22, 7.73, 28.85], [-6.84, 5.14, 28.45], [-0.49, 1.07, 26.61], [2.19, 2.84, 26.09], [-7.41, 4.78, 24.1], [2.62, 4.93, 23.68], [1.85, 2.41, 21.52], [-4.3, 8.56, 21.19], [2.08, 4.5, 19.05], [0.13, 2.16, 18.86], [-2.3, 1.89, 28.85], [0.45, 3.68, 28.45], [-1.95, 3.99, 26.61], [0.73, 5.76, 26.09], [-0.11, 3.32, 24.1], [-3.22, 3.48, 23.68], [0.36, 5.33, 21.63], [-1.36, 2.67, 21.32], [-3.65, 3.1, 19.33], [-1.25, 5.02, 18.92]], "relaxed_positions_A": [[-2.19, 6.58, 7.24], [-4.38, 4.39, 6.99], [-4.38, 4.38, 10.15], [-2.19, 6.57, 10.23], [-2.19, 6.57, 13.32], [-4.38, 4.39, 13.22], [-4.39, 4.31, 16.2], [-2.28, 6.56, 16.56], [2.19, 2.2, 7.24], [-0.0, 0.01, 6.99], [0.0, 0.01, 10.15], [2.19, 2.2, 10.23], [-6.56, 6.58, 13.3], [0.0, 0.02, 13.22], [4.36, 4.38, 16.17], [-6.56, 6.56, 16.7], [-2.19, 2.2, 7.24], [-0.0, 4.39, 6.99], [0.0, 4.38, 10.15], [-2.19, 2.2, 10.23], [-2.17, 2.23, 13.31], [0.03, 4.4, 13.2], [0.16, 4.54, 16.15], [-2.03, 2.33, 16.76], [-3.82, 4.74, 28.89], [-1.06, 6.53, 28.48], [-3.47, 6.83, 26.64], [-5.16, 4.23, 26.13], [-1.63, 6.16, 24.14], [-4.73, 6.32, 23.71], [-5.51, 3.91, 21.73], [-2.81, 5.58, 21.36], [-4.57, 6.27, 18.97], [-6.68, 4.07, 18.96], [-5.28, 7.66, 28.89], [-6.9, 5.07, 28.48], [-0.55, 0.99, 26.64], [2.13, 2.77, 26.13], [-7.47, 4.7, 24.14], [2.56, 4.86, 23.71], [1.85, 2.39, 21.54], [-4.3, 8.51, 21.25], [2.1, 4.53, 19.06], [0.14, 2.2, 18.89], [-2.36, 1.82, 28.89], [0.4, 3.61, 28.48], [-2.01, 3.91, 26.64], [0.67, 5.69, 26.13], [-0.17, 3.25, 24.14], [-3.27, 3.4, 23.71], [0.31, 5.28, 21.67], [-1.41, 2.58, 21.37], [-3.65, 3.11, 19.34], [-1.26, 5.05, 18.98]], "largest_force_eV_per_A": 0.072}, "notes_on_the_results": {"warnings": ["YSb has few states at its Fermi level, which its faces, strain or doping can therefore move, and it's calculated without spin–orbit coupling."]}, "run_times": ["structure search with the learned potential PET-MAD and D3 (54 atoms): 84 s on 16 vCPUs (Intel Xeon).", "r²SCAN+rVV10 relaxation of a slab in our DFT code, 3 runs (24 to 54 atoms): 65 to 183 s each on 16 vCPUs (Intel Xeon).", "r²SCAN+rVV10 single point of a slab in our DFT code, 3 runs (24 to 54 atoms): 95 to 186 s each on 16 vCPUs (Intel Xeon)."]}